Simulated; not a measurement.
{"formula": "Y5P4Se", "space_group": "Immm", "property": "plasma frequency and Fermi velocity", "method": {"name": "r²SCAN", "program": "The DFT code and BoltzTraP2 26.3.1", "known_error": "In our tests on 28 metals, its plasma frequencies missed the measured ones by 13% in the median and were mostly too high, most of all in the magnets Fe and FeSn, at 1.7 and 2.6 times the measured."}, "notes": ["BoltzTraP2 interpolated the bands from 410 irreducible k-points. The sums over the Fermi surface are at 300 K, without spin–orbit coupling. The plasma frequency is Drude's, unscreened. All electrons are taken to have one mean free path λ, which isn't calculated. Correlations that make electrons heavier are left out."], "values": {"plasma_frequency_eV": 3.38, "rms_fermi_velocity_1e5_m_per_s": 7.65, "resistivity_times_mean_free_path_1e-16_ohm_m2": 33.8, "lowest_plasma_frequency_eV": 2.9, "highest_plasma_frequency_eV": 3.77, "resistivity_times_mean_free_path_along_best_axis_1e-16_ohm_m2": 27.5, "resistivity_times_mean_free_path_along_worst_axis_1e-16_ohm_m2": 45.0}, "structure": {"cell": {"a": 4.024, "b": 5.688, "c": 20.175}, "sites": [["Y", "2a", 0, 0, 0], ["Y", "4i", 0, 0, 0.1994], ["Y", "4i", 0, 0, 0.3928], ["P", "4j", 0.5, 0, 0.0989], ["P", "4j", 0.5, 0, 0.2991], ["Se", "2d", 0.5, 0, 0.5]], "relaxed_in": "r²SCAN", "starting_structure": "a calculated one from the Alexandria database"}, "ground_state": {"method": "r²SCAN", "program": "dft", "energy_above_hull_meV_per_atom": 4, "magnetic_order": "none"}, "notes_on_the_results": {"notes": ["The plasma frequency is 3.77 eV along b, 3.42 along a and 2.90 along c, with a root mean square of 3.38. On their own k-mesh, these sums have 0.17 states per eV and atom at the Fermi level.", "The resistivity times λ is 27.5 × 10⁻¹⁶ Ω m² along b, 33.0 along a and 45.0 along c, with a harmonic mean of 33.8."]}, "run_times": {"this_property": ["r²SCAN single point with band energies, 5 runs (10 atoms, 240 k-points): from 8 s (bands at 65 k-points) to 15 s (bands at 320 k-points) on 16 vCPUs (AMD EPYC), summing to 54 s.", "BoltzTraP2, band interpolation and Boltzmann transport, 3 runs (10 atoms, 4 bands): from 4 s (65 irreducible k-points) to 5 s (176 irreducible k-points) on 4 vCPUs (Intel Xeon), summing to 13 s.", "Together these used 15 vCPU-minutes."]}}